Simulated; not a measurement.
{"formula": "RbKCl2", "space_group": "R-3m", "property": "Bader charges", "method": {"name": "r²SCAN+rVV10, with Bader's analysis of the density", "program": "our DFT code", "known_error": "In our tests on over 100 crystals, our DFT code's and VASP's mean charges of an element differed by 0.01 e in the median, and by about 0.3 e at most, in perchlorates, where our DFT code's match a calculation with all the electrons."}, "notes": ["A Bader charge is not an oxidation state: in a salt it's usually smaller, and in an alloy it also counts how the atoms share the space.", "Our own script averages the atoms' charges, and gives any maximum of the density on a bond between two like atoms of a non-metal or metalloid to those atoms.", "The remaining notes are on the crystal's structure and ground state.", "The gap of a halide in r²SCAN+rVV10 is typically 25 to 35% too narrow, by our tests."], "caution": "The crystal's structure or ground state is in some doubt; see the notes after the results.", "structure": {"cell": {"a": 4.511, "c": 22.194}, "sites": [["Rb", "3a", 0, 0, 0], ["K", "3b", 0, 0, 0.5], ["Cl", "6c", 0, 0, 0.2454]], "relaxed_in": "r²SCAN+rVV10", "starting_structure": "a calculated one from the Materials Project"}, "values": {"mean_charges_e": {"Rb": 0.85, "K": 0.85, "Cl": -0.85}, "mean_basin_volumes_Å3": {"Rb": 28.5, "K": 21.6, "Cl": 39.6}}, "ground_state": {"method": "r²SCAN+rVV10", "program": "our DFT code", "energy_above_hull_meV_per_atom": 5, "magnetic_order": "none"}, "notes_on_the_results": {"notes": ["The remaining notes are on the crystal's structure and ground state.", "Learned potentials relaxed some other structures of this formula and put them higher, and DFT didn't calculate them, so one may still be lower."]}, "run_times": {"this_property": ["Our DFT code, r²SCAN+rVV10 single point with Bader charges (4 atoms, 256 k-points): 4 s on 4 vCPUs (AMD EPYC)."]}}